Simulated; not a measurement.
{"formula": "Sr5Co2F16", "space_group": "Ccce", "property": "refractive index and optical absorption", "method": {"name": "r²SCAN+U by independent particles, moved to HSE06's gap, without excitons, local fields, phonons or spin–orbit coupling", "program": "dft", "known_error": "We have no test on magnets, and in our tests on 54 other crystals with direct gaps over 1.2 eV, it missed the refractive index measured below the gap by 3% on average."}, "notes": ["In a magnet one shift for all transitions is crude, and those within an ion's own shell, which colour many such crystals, are missing.", "The onsets share the error of HSE06's gap. In our tests on 44 magnetic insulators of 3d metals, HSE06 missed the measured gap, mostly an edge of absorption, by 0.7 eV on average, and was usually too wide.", "Coordinates of k are in the reciprocal axes of the conventional cell.", "The remaining notes are on the crystal's structure and ground state.", "In our tests on five chlorides and bromides, the gap in r²SCAN with a U was up to 1.5 eV too narrow. We have tested no fluoride, whose gap may be several eV too narrow.", "r²SCAN+U can choose the wrong magnetic order, or give one to a crystal that really has none."], "values": {"refractive_index_at_long_wavelengths": 1.5, "electronic_permittivity": 2.26, "refractive_index_at_589_nm": 1.52, "refractive_index_at_589_nm_by_polarisation": {"along a": 1.51, "along b": 1.52, "along c": 1.53}, "birefringence_at_long_wavelengths": 0.019, "birefringence_at_589_nm": 0.02, "abbe_number": 48, "onset_of_direct_absorption_at_1_per_μm_eV": 4.5, "onset_above_band_gap_eV": 0.33, "onset_of_direct_absorption_at_10_per_μm_eV": 5.24, "direct_absorption_at_589_nm_per_μm": 0, "efficiency_of_an_ideal_solar_cell_0.5_μm_thick_by_direct_absorption_percent": 0.0}, "structure": {"origin_choice": 2, "cell": {"a": 7.517, "b": 12.644, "c": 14.317}, "sites": [["Sr", "4a", 0, 0.25, 0.25], ["Sr", "8g", 0, 0.25, 0.5341], ["Sr", "8h", 0.25, 0, 0.1167], ["Co", "8h", 0.25, 0, 0.3668], ["F", "16i", 0.0391, 0.0893, 0.869], ["F", "16i", 0.1413, 0.0813, 0.463], ["F", "16i", 0.1684, 0.0869, 0.2691], ["F", "16i", 0.1874, 0.1983, 0.1008]], "relaxed_in": "r²SCAN+U (U = 2.3 eV on Co)", "starting_structure": "a guess, made by putting other elements into another crystal's structure, and relaxing or resizing it with learned potentials"}, "ground_state": {"method": "r²SCAN+U", "program": "dft", "energy_above_hull_meV_per_atom": 2, "magnetic_order": "antiferromagnetic"}, "notes_on_the_results": {"notes": ["Every transition is moved up by 1.60 eV, which makes the least direct gap 4.18 eV, as in HSE06. That is also its band gap, to within 0.02 eV.", "The transition across r²SCAN+U's least direct gap, at the zone-boundary point k = (0.5, 0.5, 0), is forbidden or nearly so: its Kane energy 2|p|²/m is under 0.01 eV. No transition at that point up to 3.0 eV higher has a mean Kane energy of 1 eV.", "Direct absorption that is under 1 per μm, but can still matter in a thick piece, begins at the least direct gap of 4.18 eV.", "Some polarisation reaches 1 per μm at 4.37 eV, and at 4.87 eV all of them do, a spread of 0.50 eV. By axis, it is first reached at 4.37 eV along a, 4.78 eV along b and 4.49 eV along c. In between, the strongest absorption falls back to 0.00 per μm, at 4.68 eV.", "Up to 11 eV, the mean ε₂, smoothed by 0.1 eV, has peaks of 0.89 at 5.9 eV, 0.92 at 7.2 eV, 1.6 at 8.3 eV and 0.72 at 9.3 eV."]}, "run_times": {"this_property": ["HSE06 single point with band energies (46 atoms, 16 k-points, bands at 3 k-points, spin-polarised): 3.2 min on 32 vCPUs (AMD EPYC).", "r²SCAN+U single point with independent-particle optics (46 atoms, 75 k-points, 409 bands, k·p interpolation between the k-points, spin-polarised): 7.3 min on 16 vCPUs (AMD EPYC).", "r²SCAN+U single point with independent-particle optics (46 atoms, 75 k-points, 1 k-point for the optics, 143 empty bands, spin-polarised): 7.5 min on 16 vCPUs (AMD EPYC).", "Together these used 5.7 vCPU-hours."]}}